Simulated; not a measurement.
{"formula": "C5H14AsF3O2P2", "space_group": "P-1", "property": "spin–orbit splittings at the band edges", "method": {"name": "r²SCAN with spin–orbit coupling", "program": "dft", "known_error": "In our tests on 11 semiconductors with no atom heavier than tellurium, r²SCAN's split-off energies were typically 5% under the measured ones (in Carrier and Wei, arXiv:cond-mat/0403409), while its gaps are usually too narrow, and its spin splittings have had only one test against measurement (Sakano et al., arXiv:1205.3005)."}, "notes": ["The bands, and so the gap, were made self-consistent with spin–orbit coupling, with no atom moved.", "The crystal has an inversion, which with time reversal keeps every level twofold, so no band's spins are split.", "Coordinates of k are in the reciprocal axes of the conventional cell.", "The remaining notes are on the crystal's structure and ground state.", "In a crystal of molecules, the gap in r²SCAN+rVV10 was typically 35 to 45% narrower than by G₀W₀ in our tests."], "values": {"r²SCAN_gap_without_the_coupling_eV": 5.66, "r²SCAN_gap_with_the_coupling_eV": 5.65, "valence_top_at": "near k = (0.52, 0.04, 0.46)", "conduction_bottom_at": "near k = (0.04, 0.21, 0.33)", "valence_spin_splitting_meV": 0, "valence_spin_splitting_coefficient_α_eV_Å": 0, "conduction_spin_splitting_meV": 0, "conduction_spin_splitting_coefficient_α_eV_Å": 0}, "structure": {"cell": {"a": 7.495, "b": 8.097, "c": 9.576, "alpha": 76.4, "beta": 78.27, "gamma": 64.69}, "sites": [["C", "2i", 0.0432, 0.4553, 0.3198], ["C", "2i", 0.1396, 0.6871, 0.0672], ["C", "2i", 0.2588, 0.9998, 0.2065], ["C", "2i", 0.2813, 0.6372, 0.3461], ["C", "2i", 0.3889, 0.3198, 0.8601], ["H", "2i", 0.0053, 0.3854, 0.2531], ["H", "2i", 0.021, 0.813, 0.1], ["H", "2i", 0.0892, 0.4245, 0.6518], ["H", "2i", 0.078, 0.6243, 0.0108], ["H", "2i", 0.0958, 0.357, 0.4171], ["H", "2i", 0.1341, 0.0537, 0.2883], ["H", "2i", 0.1383, 0.7262, 0.3971], ["H", "2i", 0.2036, 0.9911, 0.1125], ["H", "2i", 0.2558, 0.719, -0.0074], ["H", "2i", 0.2925, 0.2441, 0.8872], ["H", "2i", 0.3042, 0.4657, 0.8209], ["H", "2i", 0.3362, 0.0932, 0.1735], ["H", "2i", 0.357, 0.525, 0.4308], ["H", "2i", 0.4528, 0.3086, 0.9564], ["As", "2i", 0.3694, 0.9006, 0.6455], ["P", "2i", 0.239, 0.5223, 0.2225], ["P", "2i", 0.4274, 0.7756, 0.283], ["O", "2i", 0.4244, 0.3606, 0.1811], ["O", "2i", 0.4783, 0.2186, 0.5942], ["F", "2i", 0.1708, 0.076, 0.5513], ["F", "2i", 0.2505, 0.748, 0.6699], ["F", "2i", 0.2458, 0.9823, 0.8109]], "relaxed_in": "r²SCAN+rVV10", "starting_structure": "a measured one from the Crystallography Open Database"}, "ground_state": {"method": "r²SCAN+rVV10", "program": "dft", "energy_above_hull_meV_per_atom": 34, "magnetic_order": "none"}, "notes_on_the_results": {"notes": ["Without the coupling, neither edge is a threefold level that lies clear of the other bands, so no split-off energy is given.", "The remaining notes are on the crystal's structure and ground state.", "Its volume ends 5% smaller than in the measured structure from which it began. The calculation leaves out thermal and zero-point expansion."]}, "run_times": {"this_property": ["r²SCAN single point, 2 runs (54 atoms): 5 s (3×3×3 k-mesh) and 21 s (80 k-points) on 16 vCPUs.", "r²SCAN single point with band energies, 3 runs (54 atoms, 3×3×3 k-mesh): from 12 s (bands at 69 k-points) to 28 s (bands at 108 k-points) on 16 vCPUs, summing to 63 s.", "r²SCAN+SOC single point with band energies (54 atoms, 3×3×3 k-mesh, with a search for the band edges over many further k-points): 40 s on 16 vCPUs (Intel Xeon).", "Together these used 34 vCPU-minutes."]}}